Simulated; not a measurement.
{"formula": "TaFeIrAl", "space_group": "F-43m", "property": "magnetic ground state among collinear orders", "method": {"name": "r²SCAN", "program": "dft", "known_error": "On metals of V to Ni other than oxides and halides in our tests, it told rightly whether a magnet has a net moment or is an antiferromagnet in 82 of 96, made strong magnets' net moments 14% too large on average, and gave moments to 13 of 22 that have no magnetic order. Its competing phases and elements may have used any of our builds. Put on one zero, their energies agreed within 0.13 meV per atom in nine of ten, but about one magnetic run in fifty ended in another state."}, "notes": ["The moments are spins alone, and a site's is that within a sphere whose radius is about 0.4 of its atom's shortest bond.", "The values with spin–orbit coupling rest on a further run, with no atom moved and the spins started along c. All the others leave it out.", "Plain r²SCAN's moments in the antiferromagnetic metals that we tested were about right where the measured ones are large, but 1 to 2 μB too high where those are about 2 μB or less. Plain r²SCAN also gives moments, small or large, to many metals that have no magnetic order."], "caution": "Some of these results are doubtful; see the notes after them.", "structure": {"cell": {"a": 6.111}, "sites": [["Ta", "4a", 0, 0, 0], ["Fe", "4c", 0.25, 0.25, 0.25], ["Ir", "4d", 0.75, 0.75, 0.75], ["Al", "4b", 0.5, 0.5, 0.5]], "relaxed_in": "r²SCAN", "starting_structure": "a calculated one from the Open Quantum Materials Database"}, "values": {"magnetic_order": "antiferromagnetic", "kind_of_order_is_decided_in_this_method": true, "net_moment_μB_per_formula_unit": 0.0, "site_moments_μB": {"Fe": [1.9, -1.9], "Ir": [0.1, -0.1]}, "with_spin_orbit": {"sizes_of_spin_moments_μB": {"Fe": 1.91}}, "without_it_on_the_same_k_points": {"sizes_of_spin_moments_μB": {"Fe": 1.9}}, "list_of_orders": [{"order": "the ground state's order (spins opposed in 2/3 of the Fe–Fe pairs at 4.31 Å and none at 6.10 Å)", "energy_meV_per_magnetic_atom": -111}, {"order": "spins opposed in 2/3 of the Fe–Fe pairs at 4.31 Å and 1/3 at 6.10 Å", "energy_meV_per_magnetic_atom": -54}, {"order": "parallel spins (1.3 μB on Fe)", "energy_meV_per_magnetic_atom": 0}, {"order": "spins opposed in half of the Fe–Fe pairs at 4.31 Å and all at 6.10 Å", "energy_meV_per_magnetic_atom": 130}]}, "ground_state": {"method": "r²SCAN", "program": "dft", "energy_above_hull_meV_per_atom": 0}, "notes_on_the_results": {"notes": ["By their coarse meshes of k-points, the list's energies can be several meV off.", "Spins are opposed in 2/3 of the Fe–Fe pairs at 4.32 Å and in none at 6.11 Å. The spins form alternating (100) layers, 3.1 Å apart.", "This is the lowest state found from nine collinear starts. The list's distances and energies, per Fe, are from rougher runs with fewer k-points, on the structure relaxed from parallel spins. With the two compared states relaxed and with the full k-points, this state lies 112 meV per Fe below parallel spins. The list leaves out the state without moments, which lies at +510.", "In its magnetic order, a distortion strains the crystal by up to 0.4%, which is averaged out in the structure that is given."]}}